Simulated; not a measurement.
{"formula": "ScFe4B2", "space_group": "Cmmm", "property": "electric field gradients and quadrupole couplings", "method": {"name": "r²SCAN", "program": "dft", "known_error": "In our tests on 74 crystals, none a known magnet or with a U, 83 quadrupole couplings lay typically 10% from the measured ones, but small ones can be far off, and in four salts with nearly degenerate d orbitals Fe's Mössbauer splittings were mostly 1.6 to 3 times too large."}, "notes": ["The gradients are for atoms at rest. Vzz is the tensor's principal value of largest size. A coupling is the size of eQVzz/h, for the isotope's tabulated quadrupole moment Q (Stone, IAEA, INDC(NDS)-0833, 2021). A site's number counts its element's sites in the structure's order.", "The gradients are those of the magnetic state, whose order, uneven filling of the orbitals or slight distortion can give a site a gradient or an asymmetry that the structure's symmetry forbids. Where it makes a site's atoms differ, the largest is given. An NQR line leaves out the hyperfine field of that order, which would split it.", "The remaining notes are on the crystal's structure and ground state.", "r²SCAN puts the magnetic metals Cr, Fe and Co too low in energy beside many of their compounds, so one that has been made can seem unstable, most of all where that element is among its competing phases.", "r²SCAN can give a metal moments that are too large, or that the real one lacks, and can choose the wrong order."], "caution": "Some of these results are doubtful; see the notes after them.", "structure": {"cell": {"a": 3.617, "b": 13.267, "c": 3.151}, "sites": [["Sc", "2a", 0, 0, 0], ["Fe", "4i", 0, 0.3265, 0], ["Fe", "4j", 0, 0.1735, 0.5], ["B", "4j", 0, 0.4329, 0.5]], "relaxed_in": "r²SCAN", "starting_structure": "a calculated one from the Alexandria database"}, "values": {"sites": {"Sc": {"Vzz_1e21_V_per_m2": -2.23, "asymmetry": 0.08, "isotope": "45Sc", "quadrupole_coupling_size_MHz": 11.9, "highest_NQR_line_MHz": 2.54}, "Fe1": {"Vzz_1e21_V_per_m2": 1.25, "asymmetry": 0.22}, "Fe2": {"Vzz_1e21_V_per_m2": -2.29, "asymmetry": 0.49}, "B": {"Vzz_1e21_V_per_m2": -0.58, "asymmetry": 0.23, "Vzz_axis": "along b (towards a neighbouring B)", "isotope": "11B", "quadrupole_coupling_size_MHz": 0.574, "highest_NQR_line_MHz": 0.289}}}, "ground_state": {"method": "r²SCAN", "program": "dft", "energy_above_hull_meV_per_atom": 99, "magnetic_order": "ferromagnetic"}, "notes_on_the_results": {"notes": ["By Löwdin's projections, B's p orbital along the axis of Vzz holds 0.98 electrons, and the two across it 0.94 each on average. These counts move charge from anions to cations, so they compare only between sites with like neighbours, and to about 0.03 electron. In our tests an imbalance of under 0.2 electron followed the gradient poorly.", "At Sc, Fe1 and Fe2, a coarser mesh of k-points may change the gradient by up to a quarter, or by 0.04 × 10²¹ V/m² where it is small."]}, "run_times": {"this_property": ["r²SCAN single point with electric field gradients, 2 runs (7 atoms, spin-polarised): 39 s (2,376 k-points) and 67 s (5,376 k-points) on 16 vCPUs (AMD EPYC).", "r²SCAN single point (7 atoms, 1,152 k-points, spin-polarised): 34 s on 16 vCPUs (AMD EPYC).", "Together these used 37 vCPU-minutes."]}}